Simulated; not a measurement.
{"material": "amorphous In₆₂Ge₁₈Sn₁₃Zn₇ oxide", "nominal_atomic_percent": {"Ge": 6.87, "In": 23.66, "O": 61.83, "Sn": 4.96, "Zn": 2.67}, "how_its_cells_were_made": "The learned potential PET-MAD-S 1.6 cooled 6 melts of about 101 atoms (starting temperature 3000 to 3600 K) at 66 to 200 K/ps, with its pressure corrected to DFT's, to 45% of their starting temperature, and then to 300 K in a few ps. VASP, in r²SCAN+rVV10 without spin, then relaxed each glass's atoms and volume at 0 K. Springs kept the hot anions from pairing. So fast a quench leaves more disorder than a real glass has, and the composition may really crystallise or unmix.", "cell": "Number 4 of 6. One cell's values scatter about the glass's.", "atoms_in_the_cell": {"Ge": 7, "In": 24, "O": 63, "Sn": 5, "Zn": 3}, "structure": {"method": "A learned potential's quench, last relaxed in r²SCAN+rVV10 by our DFT code.", "cubic_cell_side_angstrom": 11.011, "positions_angstrom": {"Ge": [[2.16, 1.11, 10.89], [5.09, 10.38, 3.65], [3.64, 6.85, 6.21], [4.08, 6.51, 1.67], [2.43, 2.77, 4.75], [8.76, 9.93, 5.67], [8.6, 6.78, 0.48]], "In": [[6.36, 1.53, 5.13], [10.81, 10.63, 8.01], [1.6, 2.95, 7.86], [7.84, 1.6, 8.15], [8.08, 4.09, 2.71], [3.46, 5.9, 9.57], [5.77, 8.57, 10.53], [8.72, 0.77, 2.59], [2.96, 9.85, 1.26], [9.35, 4.65, 8.02], [4.87, 3.79, 7.47], [10.08, 8.7, 2.3], [0.18, 2.94, 2.15], [6.71, 7.49, 3.16], [0.52, 10.78, 4.3], [2.91, 9.06, 8.99], [2.21, 8.08, 3.73], [9.95, 2.72, 10.42], [3.13, 0.4, 6.53], [8.57, 10.25, 10.39], [5.87, 9.31, 6.77], [0.44, 5.23, 4.44], [6.58, 3.98, 10.72], [9.89, 2.39, 5.22]], "O": [[8.61, 7.24, 2.3], [4.24, 10.4, 8.03], [8.05, 2.04, 4.05], [10.65, 1.39, 3.4], [0.95, 9.52, 2.61], [2.0, 6.65, 5.45], [1.65, 3.75, 3.4], [9.86, 4.06, 3.76], [10.41, 7.35, 0.55], [3.19, 1.73, 9.63], [3.02, 1.06, 1.42], [3.87, 7.82, 10.34], [5.61, 5.19, 9.27], [7.84, 5.22, 0.86], [5.54, 2.28, 0.19], [4.74, 10.31, 0.03], [4.25, 6.18, 3.39], [5.67, 0.94, 3.13], [5.65, 7.12, 1.26], [7.75, 8.31, 0.01], [10.12, 9.28, 9.54], [7.85, 5.67, 7.1], [7.51, 8.54, 5.51], [9.76, 9.03, 6.84], [9.02, 2.54, 1.36], [3.17, 5.3, 0.74], [1.41, 9.22, 5.37], [9.24, 10.37, 1.29], [8.15, 3.36, 9.49], [0.64, 1.83, 0.3], [7.48, 0.03, 6.42], [1.92, 10.36, 10.51], [5.73, 2.01, 8.18], [9.54, 0.87, 9.24], [8.95, 6.34, 9.7], [7.07, 5.72, 4.16], [4.5, 8.18, 5.51], [3.55, 9.74, 3.25], [1.44, 0.82, 7.71], [10.21, 6.83, 5.06], [3.37, 7.21, 7.86], [0.88, 3.42, 5.79], [9.35, 9.95, 3.97], [4.47, 5.34, 5.99], [6.41, 9.45, 3.06], [3.3, 2.54, 6.42], [2.2, 0.99, 4.68], [10.98, 3.67, 8.88], [0.83, 6.59, 2.88], [11.0, 4.49, 0.81], [10.14, 0.34, 5.97], [2.79, 7.74, 1.69], [6.92, 0.05, 9.48], [8.88, 2.9, 6.89], [4.99, 10.85, 5.41], [10.82, 6.36, 7.71], [4.0, 3.04, 3.91], [6.1, 3.42, 5.74], [6.29, 8.27, 8.5], [3.07, 4.3, 8.41], [1.08, 8.74, 8.09], [6.02, 3.84, 2.46], [1.43, 6.64, 10.11]], "Sn": [[1.13, 6.07, 0.98], [5.3, 4.58, 4.24], [10.73, 7.43, 9.4], [0.36, 7.8, 6.39], [5.08, 0.89, 9.78]], "Zn": [[6.97, 6.52, 8.5], [8.31, 6.67, 5.57], [4.68, 2.25, 2.02]]}}, "density": {"method": "The volume that VASP's r²SCAN+rVV10 gave after the learned potential's quench.", "known_error": "It was 4% from the measured density (root mean square) in 45 oxide glasses and dense films.", "g_per_cm3": 6.3}, "thermal_conductivity": {"method": "Calculated by the harmonic theory of Allen and Feldman, in r²SCAN+rVV10 without spin, by our plane-wave PAW DFT code. That relaxed the cell's atoms again at its volume, to 0.003 eV/Å, and found its force constants by perturbation theory, at 500 eV and Γ. They were interpolated to 4×4×4 wavevectors, with the long-ranged forces of the Born charges. A mode's diffusivity sums its couplings to the others by the heat flux, and we gave that sum's delta function a Gaussian's standard deviation of 0.99 meV, which is four spacings of the lower half of the modes. The modes have Bose–Einstein statistics, and the structure is frozen at every temperature. Anharmonicity, the long free paths of sound waves, any electrons' heat and a film's interfaces are left out.", "known_error": "It usually reads low, and it failed its check on films. For about 55 bulk oxide glasses at room temperature, it gave a median 0.8 of the measured value, and 0.65 to 1.1 for eight in ten. About a quarter of those were measured as diffusivities, which we multiplied by our own heat capacities. For 19 oxide and nitride films the median was 0.8 too, but that range was 0.5 to 1.6, and it predicted the changes between one laboratory's films no better than assuming none. In–Zn and In–Ga–Zn oxides read 0.45 to 0.75, and no oxide of Hf or Zr could be checked. Other temperatures are nearly unchecked, and the cold values can be much lower still, as Si₃N₄'s was at 100 K.", "at_300_k_w_per_m_k": 0.719, "along_x_y_and_z_at_300_k_w_per_m_k": [0.731, 0.727, 0.698], "by_temperature_w_per_m_k": {"100 K": 0.423, "150 K": 0.543, "200 K": 0.625, "250 K": 0.68, "300 K": 0.719, "400 K": 0.765, "500 K": 0.79, "600 K": 0.805}}, "dielectric_response": {"method": "Perturbation theory in r²SCAN+rVV10 by our DFT code, on a shifted 2×2×2 mesh, with the ions' part from the harmonic modes at Γ. One soft mode can dominate that part in a cell.", "known_error": "These weren't themselves checked against measurements. In 356 oxide cells both constants were a median 2% above those of a method in VASP, whose static constant erred by about 25% against measured oxides. That one was 1.6 to 1.8 times too high for five of nine films with much La or Zr, and only 0.4 to 0.6 of the four highest measured constants, those of Nb₂O₅, SrTa₂O₆, LaLuO₃ and a bismuth borate.", "electronic_dielectric_constant": 4.15, "static_dielectric_constant": 16.1, "mean_born_charges_e": {"Ge": 3.44, "In": 3.28, "O": -2.06, "Sn": 4.02, "Zn": 2.23}}, "notes_on_the_results": {"remarks": ["1 of the 6 melts showed Bragg peaks at first, and ended amorphous only when cooled again, faster."]}, "run_times": ["r²SCAN+rVV10 relaxation, perturbation theory with a field and Allen–Feldman sums in our DFT code (102 atoms): 629 s on 16 vCPUs (AMD EPYC)."]}